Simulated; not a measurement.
{"material": "amorphous ZrO₂ on 4H-SiC", "family": "amorphous insulators on GaN and silicon carbide", "design": {"channel": "4H-SiC", "host": "Zr", "guest": null, "share": 0.1, "nitrogen": 0}, "what": "band alignment of amorphous ZrO₂ on 4H-SiC(0001)", "method": "The line-up is the mean of 10 stacks in r²SCAN, and the insulator's edges are the median of 6 vibrating cells in dielectric-dependent PBE0. All were quenched with the learned potential PET-MAD. The channel's edges are HSE06's, with spin–orbit coupling. The code is our DFT code, but for the channel's lattice and spin–orbit shift and the permittivity, which are VASP's. The interfaces are abrupt, with no interlayer. A stack has a gap if r²SCAN gives it over 0.3 eV at its one k-point. The others are averaged in, and the barriers are unsound if they are the majority. The optical permittivity is from r²SCAN in VASP.", "check_against_measurements": {"summary": "Barriers for holes were compared with 18 photoemission values from three groups, mostly of simple oxides on GaN. A change of insulator within one group's values was 0.63 eV off, against 1.03 eV for predicting no change, but among the metal oxides alone it was hardly better than predicting no change. Barriers for electrons failed the same check (1.6 eV off, no better than no change), and oxynitrides, the interface's own dipole and the other properties are unchecked.", "properties": {"barrier for holes": {"bar": "missed, with an error in a change of 0.63 eV, where 0.5 was allowed and predicting no change gives 1.03", "least_change_taken_as_resolved": "0.65 eV"}}, "failed": {"barrier for electrons": "an error in a change of 1.63 eV, against a bar of 0.50 and 1.60 for predicting no change"}}, "known_limit": "Against 12 measured cases on GaN and SiC, ten of this method's conduction edges were within about 0.8 eV, as often high as low. MgO's was about 3 eV too low, and that of an oxide of Al and Ti 1.5 eV too high. So a change in the barrier for electrons between insulators was no better than predicting none.", "caveats": ["By our own rule, a cell is partly crystallised if its cations' strongest Bragg peak is over half a perfect crystal's. Glassy ones have 0.15 to 0.4 of it, and some lie between.", "The hybrid's gaps of these glasses can miss those of real films by about 2 eV either way. Silica's is 9.9 eV against a measured 8.9 (Afanas'ev and Stesmans, 2000), and MgO's barriers on GaN are 2.3 eV for holes and 0.1 for electrons, against a measured 1.2 and 2.8 (Supardan and colleagues, 2019)."], "percent_of_stacks_with_a_gap": 100.0, "channel_gap_ev": 3.137, "values": {"electron_barrier_ev": 0.266, "hole_barrier_ev": 2.044, "insulator_gap_ev": 5.448, "density_g_cm3": 5.262, "optical_permittivity": 4.525}, "standard_errors_of_sampling": {"electron_barrier_ev": 0.075, "hole_barrier_ev": 0.072, "insulator_gap_ev": 0.046, "density_g_cm3": 0.034, "optical_permittivity": 0.04}, "partly_crystallised_but_counted_with_the_rest": {"stacks": "0 of 10", "cells_of_the_glass": "0 of 6"}, "definitions": "The barrier for holes is the channel's valence edge less the insulator's, and that for electrons is the insulator's conduction edge less the channel's. By our own rule, the glass's valence edge passes over one filled level for every 20 anions, which in oxides usually puts it 0.2 to 0.7 eV under the highest, and with nitrogen can put it further. Its conduction edge passes over up to as many empty levels that are spread over fewer than ten atoms.", "run_times": ["r²SCAN and HSE06 on the channel's crystal in our DFT code (8 atoms): 8 s on 16 vCPUs (Intel Xeon).", "melt, quench and vibrations of the glass with PET-MAD, 6 runs (99 atoms): 888 to 1,535 s each on 4 vCPUs (AMD EPYC, Intel Xeon).", "r²SCAN relaxation of the glass in our DFT code, 6 runs (99 atoms): 70 to 394 s each on 16 vCPUs (AMD EPYC, Intel Xeon).", "levels of the glass in our DFT code, once with HSE06 and twice with dielectric-dependent PBE0, 6 runs (99 atoms): 195 to 486 s each on 16 vCPUs (AMD EPYC, Intel Xeon).", "melt and quench of the insulator on the channel with PET-MAD, 10 runs (273 atoms): 609 to 1,631 s each on 16 vCPUs (AMD EPYC, Intel Xeon).", "r²SCAN relaxation of the stack in our DFT code, 10 runs (369 atoms): 152 to 483 s each on 16 vCPUs (AMD EPYC, Intel Xeon)."]}